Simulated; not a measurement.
{"material": "amorphous Sc₀.₈Ba₀.₂O₁.₄ on GaN", "family": "amorphous insulators on GaN and silicon carbide", "design": {"channel": "GaN", "host": "Sc", "guest": "Ba", "share": 0.2, "nitrogen": 0}, "what": "one cell of amorphous Sc₀.₈Ba₀.₂O₁.₄", "formula": "Ba9Sc36O63", "method": "Quenched from the melt with the learned potential PET-MAD, which also gave the vibrations, and relaxed with its cell in r²SCAN (our DFT code). The gap with vibrations is from one snapshot, so its difference from the gap at rest is noisy. A gap is at Γ. It passes over one filled level for every 20 anions, and up to as many empty ones that are spread over fewer than ten atoms. Our DFT code is version 0.2.0, and VASP is version 6.6.1, in our patched build r10. PET-MAD gives forces in two ways, as the gradient of its energy and by a quicker direct prediction, which needn't agree with it. This cell was quenched with the gradient, and the glasses in the method's own check against measurements with the direct forces. The optical permittivity is from r²SCAN in VASP.", "check_against_measurements": {"summary": "Barriers for holes were compared with 18 photoemission values from three groups, mostly of simple oxides on GaN. A change of insulator within one group's values was 0.63 eV off, against 1.03 eV for predicting no change, but among the metal oxides alone it was hardly better than predicting no change. Barriers for electrons failed the same check (1.6 eV off, no better than no change), and oxynitrides, the interface's own dipole and the other properties are unchecked.", "properties": {"barrier for holes": {"bar": "missed, with an error in a change of 0.63 eV, where 0.5 was allowed and predicting no change gives 1.03", "least_change_taken_as_resolved": "0.65 eV"}}, "failed": {"barrier for electrons": "an error in a change of 1.63 eV, against a bar of 0.50 and 1.60 for predicting no change"}}, "known_limit": "Against 12 measured cases on GaN and SiC, ten of this method's conduction edges were within about 0.8 eV, as often high as low. MgO's was about 3 eV too low, and that of an oxide of Al and Ti 1.5 eV too high. So a change in the barrier for electrons between insulators was no better than predicting none.", "caveats": ["By our own rule, a cell is partly crystallised if its cations' strongest Bragg peak is over half a perfect crystal's. Glassy ones have 0.15 to 0.4 of it, and some lie between.", "The hybrid's gaps of these glasses can miss those of real films by about 2 eV either way. Silica's is 9.9 eV against a measured 8.9 (Afanas'ev and Stesmans, 2000), and MgO's barriers on GaN are 2.3 eV for holes and 0.1 for electrons, against a measured 1.2 and 2.8 (Supardan and colleagues, 2019)."], "quench_ps": 14.4, "partly_crystallised": false, "density_g_cm3": 4.035, "optical_permittivity_zz": 3.852, "gap_ev": {"r2scan": 4.258, "hse06": 5.267, "dielectric_dependent_pbe0": 6.093, "dielectric_dependent_pbe0_with_vibrations": 5.625}, "cations": {"Ba": {"anions_around": 6.667, "median_bond_angstrom": 2.773}, "Sc": {"anions_around": 5.278, "median_bond_angstrom": 2.075}}, "largest_force_left_ev_angstrom": 0.05, "structure_from_learned_potential": {"lattice_angstrom": [[11.692, 0.0, 0.0], [0.0, 11.692, 0.0], [0.0, 0.0, 11.692]], "sites_fractional": [["O", 0.9084, 0.5921, 0.6047], ["O", 0.1102, 0.421, 0.4909], ["Ba", 0.528, 0.9666, 0.009], ["O", 0.775, 0.7724, 0.3068], ["O", 0.519, 0.6029, 0.7597], ["Sc", 0.5268, 0.7695, 0.7918], ["O", 0.4676, 0.8455, 0.1691], ["Sc", 0.2909, 0.3958, 0.498], ["O", 0.5238, 0.1674, 0.2023], ["Sc", 0.2164, 0.1297, 0.9806], ["O", 0.0164, 0.4344, 0.0445], ["Sc", 0.2065, 0.6489, 0.3432], ["O", 0.8335, 0.3607, 0.5626], ["Sc", 0.8674, 0.3862, 0.1394], ["O", 0.0384, 0.1764, 0.9591], ["Sc", 0.9263, 0.2519, 0.6515], ["O", 0.8448, 0.6651, 0.8895], ["Sc", 0.0844, 0.5021, 0.6432], ["Sc", 0.8065, 0.8242, 0.9695], ["O", 0.4203, 0.3549, 0.8265], ["O", 0.536, 0.8089, 0.3814], ["O", 0.6246, 0.1663, 0.9307], ["Sc", 0.5346, 0.438, 0.7262], ["Sc", 0.0389, 0.3419, 0.9001], ["Sc", 0.7967, 0.961, 0.2241], ["Sc", 0.651, 0.2357, 0.0982], ["O", 0.1235, 0.5317, 0.2392], ["O", 0.9325, 0.756, 0.0969], ["Sc", 0.2286, 0.817, 0.5891], ["O", 0.6874, 0.6335, 0.4956], ["Sc", 0.6949, 0.8058, 0.474], ["Sc", 0.2904, 0.1129, 0.4736], ["Sc", 0.9662, 0.603, 0.0012], ["Ba", 0.5065, 0.4162, 0.2822], ["Ba", 0.1267, 0.8552, 0.0957], ["O", 0.1202, 0.1006, 0.4246], ["O", 0.4412, 0.7519, 0.9431], ["O", 0.2047, 0.3705, 0.922], ["O", 0.386, 0.1772, 0.0107], ["Ba", 0.7383, 0.9895, 0.7185], ["O", 0.1937, 0.1071, 0.1596], ["O", 0.5933, 0.242, 0.4204], ["Sc", 0.3446, 0.1879, 0.2068], ["Ba", 0.108, 0.0323, 0.7518], ["O", 0.4971, 0.0115, 0.7831], ["O", 0.0303, 0.7103, 0.3727], ["O", 0.0688, 0.8858, 0.5755], ["Ba", 0.2786, 0.6257, 0.8328], ["Ba", 0.6449, 0.5613, 0.9931], ["O", 0.593, 0.8478, 0.6188], ["Sc", 0.6131, 0.7717, 0.2291], ["O", 0.2984, 0.346, 0.1508], ["O", 0.3208, 0.5316, 0.3977], ["Sc", 0.5032, 0.2462, 0.5613], ["O", 0.7911, 0.1004, 0.1216], ["O", 0.7054, 0.4514, 0.7919], ["O", 0.2829, 0.1559, 0.8142], ["O", 0.9869, 0.4908, 0.8068], ["Sc", 0.4454, 0.9521, 0.6364], ["Sc", 0.389, 0.3634, 0.0036], ["O", 0.7249, 0.3371, 0.2162], ["Sc", 0.2568, 0.3113, 0.7511], ["O", 0.8523, 0.8592, 0.5249], ["O", 0.5855, 0.2524, 0.7143], ["Sc", 0.8406, 0.5564, 0.7621], ["O", 0.4765, 0.0773, 0.522], ["Sc", 0.4025, 0.6902, 0.0986], ["Sc", 0.1866, 0.4827, 0.0843], ["O", 0.2777, 0.739, 0.2165], ["O", 0.5447, 0.627, 0.1766], ["O", 0.1934, 0.9732, 0.9389], ["O", 0.889, 0.5089, 0.3453], ["O", 0.9126, 0.107, 0.5695], ["Sc", 0.0683, 0.1353, 0.2683], ["O", 0.9513, 0.0095, 0.2965], ["Sc", 0.7126, 0.2828, 0.8414], ["Ba", 0.4652, 0.6455, 0.5297], ["O", 0.0772, 0.294, 0.7227], ["Sc", 0.5417, 0.0888, 0.3565], ["O", 0.8473, 0.1935, 0.7927], ["Sc", 0.8754, 0.1253, 0.9705], ["O", 0.1322, 0.6356, 0.0023], ["O", 0.7062, 0.8626, 0.1071], ["O", 0.8782, 0.9653, 0.9085], ["O", 0.8083, 0.3044, 0.9941], ["Sc", 0.9835, 0.7385, 0.5352], ["O", 0.669, 0.8275, 0.8661], ["O", 0.3209, 0.2455, 0.5956], ["Sc", 0.4619, 0.1712, 0.8396], ["O", 0.2781, 0.9844, 0.594], ["O", 0.6911, 0.0054, 0.3467], ["O", 0.3701, 0.7927, 0.69], ["O", 0.8391, 0.5545, 0.1205], ["Sc", 0.898, 0.6696, 0.2509], ["O", 0.1271, 0.6694, 0.6229], ["O", 0.9849, 0.2886, 0.2575], ["Ba", 0.799, 0.2151, 0.3825], ["O", 0.2492, 0.4666, 0.6659], ["O", 0.368, 0.0296, 0.3261], ["Sc", 0.98, 0.9888, 0.473], ["O", 0.2891, 0.7756, 0.4405], ["O", 0.4784, 0.4207, 0.5645], ["O", 0.35, 0.5366, 0.0324], ["Sc", 0.3807, 0.8587, 0.3153], ["O", 0.5519, 0.3727, 0.0499], ["Sc", 0.8039, 0.5139, 0.4914], ["Sc", 0.0398, 0.4287, 0.3397], ["O", 0.3345, 0.2607, 0.3735]]}, "structure_after_r2scan": {"lattice_angstrom": [[11.59, 0.057, 0.133], [0.057, 11.62, 0.027], [0.133, 0.027, 11.805]], "sites_fractional": [["O", 0.9037, 0.5976, 0.607], ["O", 0.1089, 0.4223, 0.4905], ["Ba", 0.527, 0.9638, 0.0079], ["O", 0.7723, 0.777, 0.3051], ["O", 0.5177, 0.6042, 0.7562], ["Sc", 0.5275, 0.7717, 0.7891], ["O", 0.4649, 0.8445, 0.1691], ["Sc", 0.2899, 0.3953, 0.497], ["O", 0.524, 0.1666, 0.2027], ["Sc", 0.2189, 0.1311, 0.9803], ["O", 0.0147, 0.4367, 0.0389], ["Sc", 0.2035, 0.6489, 0.344], ["O", 0.8347, 0.362, 0.5628], ["Sc", 0.8684, 0.3849, 0.1388], ["O", 0.0389, 0.1742, 0.9622], ["Sc", 0.9305, 0.2542, 0.6519], ["O", 0.8537, 0.6627, 0.8947], ["Sc", 0.0841, 0.5076, 0.6391], ["Sc", 0.8065, 0.8249, 0.9672], ["O", 0.422, 0.3555, 0.8258], ["O", 0.5324, 0.8126, 0.3796], ["O", 0.6323, 0.1605, 0.9305], ["Sc", 0.5376, 0.4382, 0.7252], ["Sc", 0.0381, 0.338, 0.8982], ["Sc", 0.7987, 0.9558, 0.2238], ["Sc", 0.6532, 0.2318, 0.0982], ["O", 0.1195, 0.5326, 0.2378], ["O", 0.9309, 0.7616, 0.1039], ["Sc", 0.226, 0.82, 0.5898], ["O", 0.6843, 0.6374, 0.4908], ["Sc", 0.6908, 0.8117, 0.4716], ["Sc", 0.2887, 0.1146, 0.4729], ["Sc", 0.9668, 0.6097, 0.013], ["Ba", 0.5073, 0.4161, 0.281], ["Ba", 0.1262, 0.86, 0.1002], ["O", 0.1186, 0.1025, 0.4204], ["O", 0.4432, 0.7509, 0.9432], ["O", 0.2051, 0.3656, 0.9219], ["O", 0.3903, 0.1763, 0.0099], ["Ba", 0.7399, 0.9918, 0.7176], ["O", 0.1968, 0.1032, 0.1586], ["O", 0.5917, 0.2415, 0.4186], ["Sc", 0.3448, 0.1866, 0.207], ["Ba", 0.1057, 0.0327, 0.7577], ["O", 0.5007, 0.008, 0.7833], ["O", 0.0281, 0.7107, 0.3766], ["O", 0.0649, 0.8906, 0.577], ["Ba", 0.2816, 0.6236, 0.8329], ["Ba", 0.6441, 0.5628, 0.9927], ["O", 0.5908, 0.8481, 0.6187], ["Sc", 0.6106, 0.77, 0.2279], ["O", 0.2959, 0.3446, 0.1481], ["O", 0.321, 0.5318, 0.3973], ["Sc", 0.5064, 0.2452, 0.5635], ["O", 0.7922, 0.0966, 0.1198], ["O", 0.7065, 0.4535, 0.7933], ["O", 0.291, 0.1528, 0.8144], ["O", 0.9851, 0.4741, 0.7899], ["Sc", 0.4429, 0.9539, 0.6385], ["Sc", 0.3917, 0.3623, 0.0019], ["O", 0.7242, 0.3342, 0.2152], ["Sc", 0.2586, 0.3083, 0.7499], ["O", 0.8487, 0.8634, 0.5233], ["O", 0.5902, 0.2503, 0.7151], ["Sc", 0.843, 0.5569, 0.7647], ["O", 0.4772, 0.0768, 0.5218], ["Sc", 0.3997, 0.6901, 0.0985], ["Sc", 0.1849, 0.4795, 0.0828], ["O", 0.2744, 0.7394, 0.2178], ["O", 0.5416, 0.6253, 0.1762], ["O", 0.1966, 0.9731, 0.9421], ["O", 0.8875, 0.5102, 0.3503], ["O", 0.9085, 0.1106, 0.5695], ["Sc", 0.0679, 0.1346, 0.2654], ["O", 0.9519, 0.0085, 0.2948], ["Sc", 0.7149, 0.284, 0.8441], ["Ba", 0.462, 0.6462, 0.53], ["O", 0.0843, 0.2749, 0.7267], ["Sc", 0.5415, 0.0873, 0.3569], ["O", 0.8526, 0.1959, 0.7941], ["Sc", 0.8741, 0.1238, 0.9684], ["O", 0.1346, 0.6378, 0.0048], ["O", 0.704, 0.8613, 0.1051], ["O", 0.8806, 0.9641, 0.904], ["O", 0.8101, 0.3044, 0.9943], ["Sc", 0.98, 0.7438, 0.5379], ["O", 0.6725, 0.8234, 0.8631], ["O", 0.3231, 0.2459, 0.5936], ["Sc", 0.4666, 0.1693, 0.8406], ["O", 0.275, 0.9873, 0.5936], ["O", 0.6934, 0.0047, 0.348], ["O", 0.3667, 0.7952, 0.6912], ["O", 0.8389, 0.5561, 0.1293], ["Sc", 0.8977, 0.6701, 0.2567], ["O", 0.1243, 0.6744, 0.625], ["O", 0.9848, 0.2906, 0.2549], ["Ba", 0.7995, 0.2164, 0.384], ["O", 0.2475, 0.466, 0.665], ["O", 0.3671, 0.0315, 0.3279], ["Sc", 0.9786, 0.9922, 0.4724], ["O", 0.2841, 0.7751, 0.4404], ["O", 0.4823, 0.4204, 0.5658], ["O", 0.3512, 0.5351, 0.0318], ["Sc", 0.3765, 0.8589, 0.3155], ["O", 0.5567, 0.3704, 0.0435], ["Sc", 0.8022, 0.5167, 0.4959], ["Sc", 0.0384, 0.4281, 0.3408], ["O", 0.3287, 0.2626, 0.3711]]}, "run_times": ["r²SCAN and HSE06 on the channel's crystal in our DFT code (4 atoms): 11 s on 16 vCPUs (Intel Xeon).", "melt and quench of the insulator on the channel with PET-MAD, 10 runs (285 atoms): 756 to 1,455 s each on 16 vCPUs (AMD EPYC, Intel Xeon).", "r²SCAN relaxation of the stack in our DFT code, 10 runs (375 atoms): 367 to 1,126 s each on 16 vCPUs (AMD EPYC, Intel Xeon).", "melt, quench and vibrations of the glass with PET-MAD, on its energy's gradient, 6 runs (108 atoms): 1,756 to 2,033 s each on 4 vCPUs (Intel Xeon).", "r²SCAN relaxation of the glass in our DFT code, 6 runs (108 atoms): 149 to 285 s each on 16 vCPUs (AMD EPYC, Intel Xeon).", "levels of the glass in our DFT code, once with HSE06 and twice with dielectric-dependent PBE0, 6 runs (108 atoms): 293 to 520 s each on 16 vCPUs (AMD EPYC, Intel Xeon)."]}